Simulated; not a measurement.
{"formula": "Sc6PdAs2Se3", "space_group": "C2/m", "property": "optical response and colour of a metal", "method": {"name": "r²SCAN", "program": "dft", "known_error": "In our tests on 21 metals, its reflectance near 633 nm missed the measured one by 4 percentage points in the median, but by 19 to 28 in copper, TiN and AuAl₂, and in an earlier test by 38 in VN."}, "notes": ["The spectrum is that of independent particles, without local fields or spin–orbit coupling. The free electrons' damping isn't calculated, but taken as 0.1 eV. The transitions between bands are smeared by 0.1 eV, and their lifetimes, which would smooth peaks and dips, are left out.", "A reflectance is a flat surface's at normal incidence, and the colour is that of its mirror reflection in daylight. They and ε are means over polarisations. The film is free-standing and has that mean ε, and the sunlight is AM1.5G. The sphere is far smaller than the wavelength, and a value for a range is a mean over photon energy. The dip is the lowest clear local minimum from 390 to 750 nm, and its place is only rough.", "The lowest plasmon is taken as the first energy at which ε₁ rises through zero with an ε₂ under 2, or under 5 if that zero is sharp. The strongest peak of energy loss can lie far higher. Over 8 eV ε₁ often grazes zero, so the plasmon can be many eV wide, and another zero could have counted. Its energy hasn't been tested against measurement."], "values": {"unscreened_plasma_energy_of_free_electrons_eV": 2.53, "least_unscreened_plasma_energy_over_polarisations_eV": 1.93, "polarisation_of_plasmon_and_onset": "in the direction in which the crystal conducts best", "lowest_plasmon_eV": 16.61, "interband_onset_eV": null, "reflectance_percent": {"450 nm": 33, "550 nm": 31, "633 nm": 27, "650 nm": 27}, "permittivity_at_633_nm": {"ε1": 4.2, "ε2": 5.9}, "dip_in_reflectance": {"wavelength_nm": 640, "reflectance_percent": 27}, "interband_ε2": {"0.5 eV": 52, "0.75 eV": 34, "1 eV": 19, "1.25 eV": 11, "1.5 eV": 7.6, "2 eV": 5.9, "3 eV": 7.8, "5 eV": 9.5}, "colour_CIELAB": {"L*": 62, "a*": -5, "b*": -3, "C*": 6}, "sunlight_absorbed_by_an_opaque_piece_percent": 56, "daylight_through_a_10_nm_film_percent": 49, "width_of_hyperbolic_range_eV": 0.0, "absorption_of_a_small_sphere_in_water_um2_per_um3": {"400 to 700 nm": 15, "700 to 1350 nm": 13}, "mean_interband_ε2_from_800_to_2500_nm": 22}, "structure": {"cell": {"a": 16.937, "b": 3.835, "c": 7.782, "beta": 103.89}, "sites": [["Sc", "4i", 0.1658, 0, 0.0896], ["Sc", "4i", 0.1706, 0, 0.5754], ["Sc", "4i", 0.4985, 0, 0.7576], ["Pd", "2a", 0, 0, 0], ["As", "4i", 0.3343, 0, 0.6678], ["Se", "2c", 0, 0, 0.5], ["Se", "4i", 0.3318, 0, 0.1681]], "relaxed_in": "r²SCAN", "starting_structure": "a calculated one from the Alexandria database"}, "ground_state": {"method": "r²SCAN", "program": "dft", "energy_above_hull_meV_per_atom": 67, "magnetic_order": "none"}, "notes_on_the_results": {"notes": ["The free electrons' plasma energy is 2.53 eV (2.9 along b, 2.7 at 4° from c and 1.9 nearly perpendicular to the bc plane). The plasmon is given for light polarised in the direction in which the crystal conducts best. That polarisation's ε₁ first rises through zero at 1.52 eV, but with an ε₂ of 6.1 that is too damped to count as a plasmon. The lowest zero that is sharp, or has little loss, is the plasmon at 16.61 eV.", "Up to 8 eV, the mean ε₂ of the transitions between bands has a local peak of 9.8 at 4.8 eV. For light polarised in the direction in which the crystal conducts best, the ε₂ of the transitions between bands is already over 1 at 0.3 eV, the lowest energy that is looked at, so no onset is given. A clear window, in which it stays under 1 just above the plasmon, is looked for only where the plasmon lies under 5 eV.", "At 633 nm, depending on the polarisation, the reflectance runs from 24 to 29%, a contrast of 5 points.", "Between 0.5 and 5 eV, a small sphere of it in water absorbs with its most prominent peak at 1.47 eV, where its cross-section for each volume is 19 μm² per μm³ and ε is −1.1 + 6.3i for the polarisation that absorbs most. By 5 eV that cross-section has risen further, to 45. The sphere's plasmon needs ε₁ near −3.5 and a small ε₂.", "From 0.3 eV, the lowest energy that is looked at, to 0.73 eV, ε₁ is negative for one polarisation and positive for another, and that is the widest of several such stretches. But to count as hyperbolic it has to be larger in size than ε₂ in both, and no such range is 0.05 eV wide. Within that stretch it comes nearest at 0.35 eV, where ε is −56 + 91i along b and 21 + 64i perpendicular to the bc plane."]}, "run_times": {"this_property": ["r²SCAN single point with independent-particle optics (12 atoms, 288 k-points, 144-point k-mesh for the optics, 188 bands, k·p interpolation between the k-points): 53 s on 16 vCPUs (AMD EPYC)."]}}